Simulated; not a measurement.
{"formula": "K2MgAu4S4", "space_group": "Ibam", "property": "relaxed structure and formation energy", "method": {"name": "r²SCAN", "program": "our DFT code", "known_error": "On compounds other than oxides and halides in our tests, it missed measured formation enthalpies by 0.06 eV per atom and volumes by 1.6% on average. Its competing phases and elements may have used any of our builds. Put on one zero, their energies agreed within 0.13 meV per atom in nine of ten, but about one magnetic run in fifty ended in another state."}, "notes": ["A learned potential took the relaxation's first steps, and DFT finished it. No distortion of lower symmetry was looked for, except any that an order of spins or orbitals brings, so the crystal may be unstable against one.", "The values with spin–orbit coupling rest on a further run, with no atom moved. All the others leave it out. In our tests on six compounds, our DFT code and VASP differed by 0.01 eV per atom on average in the coupling's effect on the formation energy.", "The hull is built from a list of measured and predicted phases of these elements, in the same method. Most of those were relaxed by a learned potential and then loosely by DFT, which in a few left the potential's cell as it was.", "In our tests the cohesive energies of 22 transition metals missed by 0.4 eV per atom on average, and a compound carries its elements' errors in proportion.", "A label such as Au1 counts that element's sites, in the structure's order.", "The formation energy is relative to bcc K, hcp Mg, fcc Au and orthorhombic S₈.", "Our list of phases has no other structure of this formula, so none was compared.", "The gap in r²SCAN is typically 20 to 30% too narrow, by our tests.", "With spin–orbit coupling a gap in r²SCAN is usually too narrow, so it needn't be nearer the real one than the gap without."], "structure": {"cell": {"a": 6.875, "b": 10.805, "c": 14.57}, "sites": [["K", "8j", 0.1714, 0.1558, 0], ["Mg", "4a", 0, 0, 0.25], ["Au", "8e", 0.25, 0.25, 0.25], ["Au", "8i", 0, 0.5, 0.1393], ["S", "16k", 0.2088, 0.108, 0.367]], "relaxed_in": "r²SCAN", "before_relaxation": {"source": "a guess, made by putting other elements into another crystal's structure, and relaxing or resizing it with learned potentials", "space_group": "Ibam", "cell": {"a": 6.946, "b": 10.672, "c": 14.621}, "sites": [["K", "8j", 0.1727, 0.1549, 0], ["Mg", "4a", 0, 0, 0.25], ["Au", "8e", 0.25, 0.25, 0.25], ["Au", "8i", 0, 0.5, 0.1399], ["S", "16k", 0.2091, 0.1076, 0.3675]]}}, "values": {"formation_energy_eV_per_atom": -0.841, "energy_above_hull_meV_per_atom": 0, "cohesive_energy_eV_per_atom": 3.47, "band_gap_eV": 2.52, "gap_is_direct": false, "least_direct_gap_eV": 2.61, "density_g_per_cm3": 6.25, "volume_Å3_per_atom": 24.6, "magnetic_order": "none", "formation_energy_with_spin_orbit_eV_per_atom": -0.829, "band_gap_with_spin_orbit_eV": 2.39, "least_direct_gap_with_spin_orbit_eV": 2.42, "dimensions_of_bonding": 3, "is_polar": false, "nearest_neighbours_Å": {"Au–S": 2.31, "Mg–S": 2.52, "K–S": 3.29}, "neighbours": {"K": "6 S (2 at 3.29, 2 at 3.31 and 2 at 3.46 Å) and 2 Au at 3.47 Å", "Mg": "4 S at 2.52 Å [MgS₄ tetrahedron, angles 95 to 125°]", "Au1": "2 S at 2.31 Å (180° apart)", "Au2": "2 S at 2.32 Å (175° apart)", "S": "2 Au at 2.31 and 2.32 Å, 1 Mg at 2.52 Å and 3 K (1 at 3.29, 1 at 3.31 and 1 at 3.46 Å)"}, "shortest_distances_of_other_pairs_Å": {"Mg–Au": 3.2, "Au–Au": 3.23, "K–K": 4.0}, "lowest_mixture_of_other_formulas": [{"formula": "K4Au6S5", "space_group": "P-62c", "share_of_atoms": 0.455, "formation_energy_eV_per_atom": -0.749, "structure_is_from": "the Materials Project"}, {"formula": "KAu3S2", "space_group": "P2_1/m", "share_of_atoms": 0.364, "formation_energy_eV_per_atom": -0.522, "structure_is_from": "our own calculations"}, {"formula": "MgS", "space_group": "Fm-3m", "share_of_atoms": 0.182, "formation_energy_eV_per_atom": -1.677, "structure_is_from": "the Materials Project"}], "energy_above_that_mixture_meV_per_atom": -6}, "notes_on_the_results": {"notes": ["The relaxed crystal is itself among the listed phases, one built by analogy with a form of K₂CdAu₄S₄.", "No moments survive from a start with parallel spins.", "The band gap is indirect, from a point near k = (0.39, 0.21, 0) to Γ. The least direct gap lies at Γ. Here k is in the reciprocal axes of the conventional cell."]}, "run_times": {"relaxation_and_ground_state": ["The learned potential PET-MAD, first guess at the structure, which DFT may not use (22 atoms): 11 s on 4 vCPUs (AMD EPYC).", "Our DFT code, r²SCAN single point, 2 runs (22 atoms): 8 s (16 k-points) and 42 s (24 k-points, spin-polarised) on 4 vCPUs (Intel Xeon).", "Our DFT code, r²SCAN single point (22 atoms, 80 k-points): 12 s on 16 vCPUs (Intel Xeon).", "Our DFT code, r²SCAN relaxation (22 atoms, 24 k-points, 6 steps): 10 s on 16 vCPUs (Intel Xeon).", "Our DFT code, r²SCAN single point with band energies, 2 runs (22 atoms, 24 k-points): 12 s (bands at 16 k-points) and 15 s (bands at 36 k-points) on 16 vCPUs (Intel Xeon).", "Our DFT code, r²SCAN single point with band energies, 2 runs (22 atoms, 24 k-points, bands at 10 k-points): 14 s each on 4 vCPUs (Intel Xeon).", "Our DFT code, r²SCAN+SOC single point with band energies, 2 runs (22 atoms, 16 k-points): 18 s (bands at 10 k-points) and 26 s (with a search for the band edges over many further k-points) on 16 vCPUs (Intel Xeon).", "Together these used 31 vCPU-minutes."]}}